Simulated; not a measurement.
{"formula": "Nb2RuPdSn2", "space_group": "I-42d", "property": "band gap under pressure", "method": {"name": "r²SCAN, from cells of slightly less and more volume with the shape and atoms relaxed, at 0 K", "program": "dft", "known_error": "In our tests of r²SCAN on nine mostly stiff crystals without moments, the gap's dE/d ln V was on average 1.0 eV from the measured one and its dE/dP 7 meV per GPa, though a soft crystal's error per GPa can be many times that."}, "notes": ["The slopes leave out spin–orbit coupling, which can change them.", "The remaining notes are on the crystal's structure and ground state.", "In an intermetallic compound, boride, carbide or silicide of a transition metal, the gap in r²SCAN can be too wide as well as too narrow."], "caution": "Some of these results are doubtful; see the notes after them.", "structure": {"cell": {"a": 6.203, "c": 12.373}, "sites": [["Nb", "8d", 0.2377, 0.25, 0.125], ["Ru", "4a", 0, 0, 0], ["Pd", "4b", 0, 0, 0.5], ["Sn", "8d", 0.7477, 0.25, 0.125]], "relaxed_in": "r²SCAN", "starting_structure": "a calculated one from the Open Quantum Materials Database"}, "values": {"gap_slope_with_pressure_meV_per_GPa": 1.9, "gap_slope_with_log_volume_eV": -0.3, "least_direct_gap_slope_with_log_volume_eV": 0.18, "hydrostatic_bulk_modulus_GPa": 161}, "ground_state": {"method": "r²SCAN", "program": "dft", "energy_above_hull_meV_per_atom": 2, "band_gap_eV": 0.78, "band_gap_with_spin_orbit_eV": 0.74, "magnetic_order": "none"}, "notes_on_the_results": {"notes": ["With 2% less and more volume (steps of 0.02 in ln V), and the shape and atoms relaxed, the pressure changes by +3.37 and −3.07 GPa, which is a bulk modulus of 161 GPa. Each 1% of volume changes a by 0.34% and c by 0.33%.", "The r²SCAN gap changes by +6 meV when squeezed and by −6 meV when stretched, so dE/d ln V is −0.30 eV and dE/dP is 1.9 meV per GPa.", "The least direct gap changes by −4 meV when squeezed and by +3 meV when stretched, so its dE/d ln V is 0.18 eV and its dE/dP is −1.1 meV per GPa.", "A slope of under 1 eV in the volume is within the method's error, so even its sign is unsure."]}, "run_times": {"this_property": ["r²SCAN relaxation in a fixed cell, 5 runs (12 atoms, 144 k-points): from 9 s (1 step) to 15 s (4 steps) on 16 vCPUs (AMD EPYC), summing to 61 s.", "r²SCAN single point with band energies, 3 runs (12 atoms, 5×5×5 k-mesh, bands at 31 k-points): 21 to 22 s each on 4 vCPUs (AMD EPYC), summing to 65 s.", "Together these used 21 vCPU-minutes."]}}